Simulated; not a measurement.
{"formula": "C14H6K2O18Tb2", "space_group": "P-1", "property": "band gap", "method": {"name": "HSE06, without phonons or spin–orbit coupling", "program": "our DFT code"}, "notes": ["Real 4f levels can lie within the gap, and absorb light below it.", "Coordinates of k are in the reciprocal axes of the conventional cell.", "The remaining notes are on the crystal's structure and ground state.", "Tb is calculated as trivalent, with its 4f electrons held in the core, so their moment and levels are left out. Its PAW file is pslibrary's, regenerated with an added f projector that was set by agreement with VASP."], "values": {"band_gap_eV": 4.53, "gap_type": "direct", "valence_top_at": "zone-boundary point k = (0, 0, 0.5)", "conduction_bottom_at": "zone-boundary point k = (0, 0, 0.5)", "least_direct_gap_eV": 4.53}, "structure": {"cell": {"a": 6.619, "b": 7.488, "c": 10.797, "alpha": 100.44, "beta": 103.08, "gamma": 106.99}, "sites": [["K", "2i", 0.1317, 0.3765, 0.3966], ["Tb", "2i", 0.1313, 0.8463, 0.2467], ["H", "2i", 0.1344, 0.1754, 0.1102], ["H", "2i", 0.363, 0.2307, 0.2249], ["H", "2i", 0.4399, 0.7848, 0.9357], ["C", "2i", 0.0315, 0.4375, 0.045], ["C", "2i", 0.2964, 0.4799, 0.7259], ["C", "2i", 0.3682, 0.1316, 0.8067], ["C", "2i", 0.4004, 0.4858, 0.8671], ["C", "2i", 0.4346, 0.3246, 0.9042], ["C", "2i", 0.466, 0.6594, 0.964], ["C", "2i", 0.484, 0.0995, 0.5085], ["O", "2i", 0.0078, 0.2667, 0.9883], ["O", "2i", 0.1009, 0.5146, 0.1662], ["O", "2i", 0.1116, 0.3472, 0.6625], ["O", "2i", 0.1649, 0.0363, 0.7561], ["O", "2i", 0.2089, 0.1383, 0.1853], ["O", "2i", 0.3065, 0.1017, 0.4378], ["O", "2i", 0.3635, 0.759, 0.4089], ["O", "2i", 0.392, 0.6088, 0.6789], ["O", "2i", 0.4797, 0.9259, 0.2138]], "relaxed_in": "r²SCAN+rVV10", "starting_structure": "a measured one from the Crystallography Open Database"}, "ground_state": {"method": "r²SCAN+rVV10", "program": "our DFT code", "energy_above_hull_meV_per_atom": 98, "band_gap_eV": 3.48, "magnetic_order_without_4f_moments": "none"}, "notes_on_the_results": {"notes": ["The valence bands are as high at Γ, to within 0.01 eV.", "The conduction bands are as low at the zone-boundary point k = (0, 0.5, −0.5), to within 0.01 eV.", "The remaining notes are on the crystal's structure and ground state.", "Tb's filled 4f level can really lie above the anions' bands, and narrow the gap greatly. Tb₂O₃'s measured optical gap is 3.8 eV (quoted by Gillen et al., arXiv:1208.0503), while in our test HSE06 gave 5.1 with Tb's 4f shell frozen."], "on_the_method": {"known_error": "In our tests on crystals other than halides to which it gave 4 to 6 eV, HSE06 missed 14 measured band gaps by 0.4 eV on average, nearly always too narrow, and 28 edges of absorption by as much, either way."}}, "run_times": {"this_property": ["Our DFT code, HSE06 single point with band energies (42 atoms, 18 k-points, bands at 7 k-points): 6.4 min on 16 vCPUs (AMD EPYC)."]}}